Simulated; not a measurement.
{"formula": "BaZn2As2", "space_group": "Pnma", "property": "band gap under pressure", "method": {"name": "r²SCAN, from cells of slightly less and more volume with the shape and atoms relaxed, at 0 K", "program": "dft", "known_error": "In our tests of r²SCAN on nine mostly stiff crystals without moments, the gap's dE/d ln V was on average 1.0 eV from the measured one and its dE/dP 7 meV per GPa, though a soft crystal's error per GPa can be many times that."}, "caution": "The crystal's structure or ground state is in some doubt; see the notes after the results.", "values": {"gap_slope_with_pressure_meV_per_GPa": -36.7, "gap_slope_with_log_volume_eV": 2.16, "least_direct_gap_slope_with_log_volume_eV": 2.16, "hydrostatic_bulk_modulus_GPa": 58.8}, "structure": {"cell": {"a": 10.032, "b": 4.246, "c": 10.874}, "sites": [["Ba", "4c", 0.247, 0.25, 0.3262], ["Zn", "4c", 0.048, 0.25, 0.6172], ["Zn", "4c", 0.099, 0.25, 0.0505], ["As", "4c", 0.3504, 0.25, 0.0399], ["As", "4c", 0.4788, 0.25, 0.6595]], "relaxed_in": "r²SCAN", "starting_structure": "a measured one from the Crystallography Open Database"}, "ground_state": {"method": "r²SCAN", "program": "dft", "energy_above_hull_meV_per_atom": 0, "band_gap_eV": 0.54, "magnetic_order": "none"}, "notes_on_the_results": {"notes": ["With 2% less and more volume (steps of 0.02 in ln V), and the shape and atoms relaxed, the pressure changes by +1.23 and −1.13 GPa, which is a bulk modulus of 58.8 GPa. Each 1% of volume changes a by 0.43%, b by 0.31% and c by 0.26%.", "The r²SCAN gap changes by −43 meV when squeezed and by +43 meV when stretched, so dE/d ln V is 2.16 eV and dE/dP is −36.7 meV per GPa.", "The gap stays direct, so the least direct gap has nearly the same slope.", "The remaining notes are on the crystal's structure and ground state.", "Learned potentials relaxed some other structures of this formula and put them higher, and DFT didn't calculate them, so one may still be lower.", "At its size, the gap in r²SCAN is typically 20 to 40% too narrow, by our tests, and can be under half the real one."]}, "run_times": {"this_property": ["r²SCAN relaxation in a fixed cell, 6 runs (20 atoms, 84 k-points): from 21 s (2 steps) to 32 s (4 steps) on 16 vCPUs (AMD EPYC), summing to 2.5 min.", "r²SCAN single point with band energies, 3 runs (20 atoms, 60 k-points, bands at 24 k-points): 15 to 19 s each on 16 vCPUs (AMD EPYC), summing to 50 s.", "Together these used 54 vCPU-minutes."]}}